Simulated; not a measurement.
{"formula": "CoP3", "space_group": "Im-3", "property": "Seebeck coefficient against doping and temperature", "of": {"carriers": "holes"}, "method": {"name": "Boltzmann equation at a constant relaxation time, on r²SCAN's bands with spin–orbit coupling", "program": "The DFT code and BoltzTraP2 26.3.1", "known_error": "In our tests on six undoped semimetals at 300 K, it had the wrong sign in four, and missed the measured coefficients by 9 to 177 μV/K. In later tests with the DFT code on ScAs and WSi₂, whose bands overlap by over 1 eV, it had the right signs, and missed their small coefficients by up to 7 μV/K. In our tests on 18 doped crystals with gaps under 1 eV in r²SCAN, it missed 76 measured coefficients by 24 μV/K in the median, and nine in ten by under 100."}, "notes": ["BoltzTraP2 interpolated the bands from 244 k-points that symmetry leaves distinct, and misses further points near the edges by about 1 meV.", "Each mass is that of one parabolic band with as many holes and the same conductivity or Seebeck coefficient. Those are of the holes alone, and count the undoped crystal's own among them.", "While one sign of carrier conducts, the coefficient depends on how the relaxation time changes with energy, and not on its length. The second set of values has scattering in proportion to the density of states, which in doped crystals missed measurements by more, nearly always falling short, and sometimes had the wrong sign. Among undoped semimetals it had the measured sign in CoSi, NbP, NbAs, TaAs and ScAs, but on r²SCAN's bands not in Fe₂VAl.", "Doping only moves the Fermi level in the static crystal's bands, which is crude at 10²¹ per cm³. Phonon drag and polarons are left out, and whether the crystal can be so doped or so heated isn't calculated."], "caution": "Some of these results are doubtful; see the notes after them.", "structure": {"cell": {"a": 7.69}, "sites": [["Co", "8c", 0.25, 0.25, 0.25], ["P", "24g", 0, 0.1455, 0.3478]], "relaxed_in": "r²SCAN", "starting_structure": "a measured one from the Crystallography Open Database"}, "values": {"net_doping_per_cm3": [1e+18, 1e+19, 1e+20, 1e+21], "seebeck_coefficient_microvolt_per_K": {"300 K": [0, 23, 28, null], "600 K": [9, 19, 52, null], "900 K": [12, 18, 56, null]}, "seebeck_coefficient_with_scattering_by_density_of_states_microvolt_per_K": {"300 K": [47, 39, 6, null], "600 K": [44, 41, 15, null], "900 K": [42, 40, 23, null]}, "conductivity_over_relaxation_time_1e18_per_ohm_m_s": {"300 K": [2.9, 3.0, 11, null], "600 K": [5.7, 5.8, 11, null], "900 K": [8.9, 9.0, 12, null]}, "undoped_seebeck_coefficient_microvolt_per_K": {"300 K": -3, "600 K": 8, "900 K": 11}, "undoped_seebeck_coefficient_with_scattering_by_density_of_states_microvolt_per_K": {"300 K": 48, "600 K": 44, "900 K": 42}, "undoped_conductivity_over_relaxation_time_1e18_per_ohm_m_s": {"300 K": 2.9, "600 K": 5.7, "900 K": 8.9}, "undoped_carriers_of_each_sign_per_cm3": {"300 K": 1.6e+19, "600 K": 3.8e+19, "900 K": 6.8e+19}, "fermi_level_below_the_valence_band_top_eV": {"300 K": [0.14, 0.15, 0.39, null], "600 K": [0.22, 0.23, 0.38, null], "900 K": [0.29, 0.3, 0.4, null]}, "conductivity_mass_in_electron_masses": {"300 K": [0.19, 0.19, 0.27, null], "600 K": [0.22, 0.23, 0.27, null], "900 K": [0.26, 0.26, 0.29, null]}, "seebeck_mass_in_electron_masses": {"300 K": [0.16, 0.16, 0.2, null], "600 K": [0.18, 0.18, 0.2, null], "900 K": [0.2, 0.2, 0.21, null]}, "highest_power_factor_over_relaxation_time_1e10_W_per_m_K2_s": {"300 K": 0.96, "600 K": 2.9, "900 K": 5.2}, "doping_at_that_power_factor_per_cm3": {"300 K": 4e+19, "600 K": 1e+20, "900 K": 2e+20}, "seebeck_coefficient_at_that_power_factor_microvolt_per_K": {"300 K": 42, "600 K": 50, "900 K": 55}, "overlap_of_these_bands_eV": 0.07}, "ground_state": {"method": "r²SCAN", "program": "dft", "energy_above_hull_meV_per_atom": 0, "magnetic_order": "none"}, "notes_on_the_results": {"notes": ["The undoped crystal's own electrons and holes change the coefficient by 10 μV/K or more up to 10¹⁹ per cm³ at 300 K, up to 10¹⁹ at 600 K and up to 10²⁰ at 900 K, and the second set's often at heavier doping and lower temperature too. Those values hang on the overlap, and on giving electrons and holes the same relaxation time. r²SCAN can close a real gap. HSE06 gives these bands a gap of 0.17 eV.", "The bands have an overlap of 0.07 eV, against an overlap of 0.07 eV without spin–orbit coupling. A narrow gap or an overlap can change much with the method, and these results with it.", "Within 0.3 eV of their top, the valence bands have maxima at Γ (one valley).", "If the real crystal has a gap, even HSE06 may leave it too narrow or closed, since the structure was relaxed without one, which can move the bonds that set it.", "The undoped values hang on the overlap, and the coefficient above all on the assumption that electrons and holes have the same relaxation time. At 300 K the two sets disagree even in its sign, so the bands alone don't settle it.", "A null Seebeck coefficient at one doping is where the Fermi level would lie over 0.5 eV beyond the overlap, which wasn't calculated.", "The highest power factor is sought among the dopings of 10¹⁷ to 10²¹ per cm³ that give the coefficient the carriers' own sign, and leave the Fermi level within 0.5 eV of the overlap. At 300, 600 and 900 K its coefficient is under 100 μV/K in size, so the carriers' own conduction of heat would leave a poor thermoelectric.", "The remaining notes are on the crystal's structure and ground state.", "The ground state's bands, in r²SCAN, touch or overlap only slightly, and that functional can close a real gap."]}, "run_times": {"this_property": ["r²SCAN+SOC single point with band energies, 4 runs (16 atoms, 256 k-points): from 17 s (bands at 18 k-points) to 45 s (bands at 141 k-points) on 16 vCPUs (AMD EPYC), summing to 1.9 min.", "BoltzTraP2, band interpolation and Boltzmann transport (16 atoms, 7 bands, 244 irreducible k-points): 7 s on 4 vCPUs (Intel Xeon).", "BoltzTraP2, band interpolation and search for valleys (16 atoms, 7 bands, 244 irreducible k-points): 7 s on 4 vCPUs (Intel Xeon).", "Together these used 32 vCPU-minutes."]}}